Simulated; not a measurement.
{"formula": "MnNiPdAu", "space_group": "I-4m2", "property": "relaxed structure and formation energy", "method": {"name": "r²SCAN", "program": "our DFT code", "known_error": "On magnetic metals in our tests, it missed measured formation enthalpies by 0.08 eV per atom and volumes by 2% on average. Its competing phases and elements may have used any of our builds. Put on one zero, their energies agreed within 0.13 meV per atom in nine of ten, but about one magnetic run in fifty ended in another state."}, "notes": ["A learned potential took the relaxation's first steps, and DFT finished it. No distortion of lower symmetry was looked for, except any that an order of spins or orbitals brings, so the crystal may be unstable against one.", "The values with spin–orbit coupling rest on a further run, with no atom moved and the spins started along c. All the others leave it out. In our tests on six compounds, our DFT code and VASP differed by 0.01 eV per atom on average in the coupling's effect on the formation energy.", "The hull is built from a list of measured and predicted phases of these elements, in the same method. Most of those were relaxed by a learned potential and then loosely by DFT, which in a few left the potential's cell as it was.", "In our tests the cohesive energies of 22 transition metals missed by 0.4 eV per atom on average, and a compound carries its elements' errors in proportion.", "The states at the Fermi level are averaged over about 0.1 eV.", "Our list of phases has no other structure of this formula, so none was compared.", "r²SCAN can give a metal moments that are too large, or that the real one lacks, and can choose the wrong order."], "structure": {"cell": {"a": 3.915, "c": 7.501}, "sites": [["Mn", "2a", 0, 0, 0], ["Ni", "2b", 0, 0, 0.5], ["Pd", "2c", 0, 0.5, 0.25], ["Au", "2d", 0, 0.5, 0.75]], "relaxed_in": "r²SCAN", "before_relaxation": {"source": "a calculated one from the Alexandria database", "space_group": "I-4m2", "cell": {"a": 3.943, "c": 7.559}, "sites": [["Mn", "2a", 0, 0, 0], ["Ni", "2b", 0, 0, 0.5], ["Pd", "2c", 0, 0.5, 0.25], ["Au", "2d", 0, 0.5, 0.75]]}}, "values": {"formation_energy_eV_per_atom": -0.234, "energy_above_hull_meV_per_atom": 97, "cohesive_energy_eV_per_atom": 4.09, "band_gap_eV": 0.0, "states_at_fermi_level_per_eV_per_atom": 0.95, "unenhanced_sommerfeld_coefficient_mJ_per_K2_per_mol_of_atoms": 2.24, "density_g_per_cm3": 12.04, "volume_Å3_per_atom": 14.37, "magnetic_order": "antiferromagnetic", "kind_of_order_is_decided_in_this_method": true, "net_moment_μB_per_formula_unit": 0.0, "formation_energy_with_spin_orbit_eV_per_atom": -0.248, "band_gap_with_spin_orbit_eV": 0.0, "states_at_fermi_level_with_spin_orbit_per_eV_per_atom": 0.99, "dimensions_of_bonding": 3, "is_polar": false, "nearest_neighbours_Å": {"Mn–Au": 2.71, "Mn–Pd": 2.71, "Ni–Pd": 2.71}, "neighbours": {"Mn": "4 Pd at 2.71 Å, 4 Au at 2.71 Å and 4 Ni at 2.77 Å [cuboctahedron]", "Ni": "4 Pd at 2.71 Å, 4 Au at 2.71 Å and 4 Mn at 2.77 Å [cuboctahedron]", "Pd": "4 Mn at 2.71 Å, 4 Ni at 2.71 Å and 4 Au at 2.77 Å [cuboctahedron]", "Au": "4 Mn at 2.71 Å, 4 Ni at 2.71 Å and 4 Pd at 2.77 Å [cuboctahedron]"}, "shortest_distances_of_other_pairs_Å": {"Mn–Mn": 3.92, "Ni–Ni": 3.92, "Pd–Pd": 3.92, "Au–Au": 3.92}, "lowest_mixture_of_other_formulas": [{"formula": "Mn2Pd3Au3", "space_group": "Cmmm", "share_of_atoms": 0.667, "formation_energy_eV_per_atom": -0.396, "structure_is_from": "our own calculations"}, {"formula": "MnNi3", "space_group": "Pm-3m", "share_of_atoms": 0.333, "formation_energy_eV_per_atom": -0.203, "structure_is_from": "the Materials Project"}], "energy_above_that_mixture_meV_per_atom": 97}, "notes_on_the_results": {"notes": ["The formation energy is relative to antiferromagnetic δ-Mn (lower in r²SCAN than its usual form), ferromagnetic fcc Ni, fcc Pd (ferromagnetic in r²SCAN, unlike the real metal; the moments lower that metal by about 10 meV per Pd atom) and fcc Au."]}, "run_times": {"relaxation_and_ground_state": ["The learned potential PET-OMat, first guess at the structure, which DFT may not use (4 atoms): 8 s on 4 vCPUs (AMD EPYC).", "Our DFT code, r²SCAN single point, 7 runs (spin-polarised): from 16 s (4 atoms, 600 k-points, light settings) to 1.9 min (8 atoms, 300 k-points, light settings) on 4 vCPUs (Intel Xeon), summing to 5.5 min.", "Our DFT code, r²SCAN single point, 2 runs (spin-polarised): 30 s (8 atoms, 810 k-points) and 41 s (16 atoms, 256 k-points, light settings) on 16 vCPUs (Intel Xeon).", "Our DFT code, r²SCAN relaxation (4 atoms, 800 k-points, spin-polarised, 6 steps): 39 s on 4 vCPUs (Intel Xeon).", "Our DFT code, r²SCAN relaxation, 2 runs (spin-polarised): 14 s (4 atoms, 3,456 k-points, 4 steps) and 15 s (8 atoms, 384 k-points, 5 steps) on 16 vCPUs (AMD EPYC).", "Our DFT code, r²SCAN single point (4 atoms, 1,024 k-points, spin-polarised, light settings): 2.0 min on 4 vCPUs (Intel Xeon).", "Our DFT code, r²SCAN single point with band energies (8 atoms, 810 k-points, bands at 175 k-points, spin-polarised): 57 s on 16 vCPUs (Intel Xeon).", "Our DFT code, r²SCAN single point with density of states (8 atoms, 216 k-points, 1,728-point k-mesh for the density of states, spin-polarised): 14 s on 16 vCPUs (AMD EPYC).", "Our DFT code, r²SCAN+SOC single point with density of states (8 atoms, 216 k-points, 1,728-point k-mesh for the density of states): 29 s on 16 vCPUs (AMD EPYC).", "Together these used 87 vCPU-minutes."]}}